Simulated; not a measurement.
{"title": "A matched pair for the selective deposition of Mo: MoCl₅, with BuSH as the inhibitor, on Mo(110) and on AlN", "precursor": "MoCl₅ [molybdenum pentachloride]", "inhibitor": "BuSH [butanethiol]", "co-reactant": "H₂ [hydrogen]", "series": ["Selective deposition: MoCl₅ [molybdenum pentachloride], after each inhibitor, on two surfaces. The first is bare Mo(110), and the second is AlN(0001), with NH₂ on three in four of the top Al atoms and NH₃ on the rest", "Selective deposition: MoCl₅ [molybdenum pentachloride], after BuSH [butanethiol], on two surfaces. The first is bare Mo(110), and the second is each member in turn"], "method": "Plane-wave PAW DFT, on periodic slabs. Learned potentials quenched any glass and proposed the poses and paths, and r²SCAN+rVV10 refined the lowest, so it gives the structures, bond lengths and charges. The other functionals' energies are single points on those structures, with hybrids only where the slab has a gap. A lower pose or path may exist, and only a few sorts of first reaction were searched. On a layer those were up to three sorts at what is left of the surface, and one attack on the inhibitor.", "known_errors": "Such calculations failed our test of whether they predict a measured selectivity. A kinetic rule, which we fixed beforehand, turned their energies into a call of growth on one surface, on the other, or with no selectivity. It was right for 22 of 50 published cases (44%), where always saying “no selectivity” is right for 25. Of the 25 selective cases it got 6 and had 3 backwards, and it called 9 of the other 25 selective. Where all the functionals agreed it was right for 19 of 38. On 24 further cases it got 11, as does that same guess. This tests the slabs, the energies and that rule together, and says nothing of any one energy's accuracy. The simpler comparisons of rates that are given here weren't tested themselves, and neither they nor the methods' agreement should be read as a forecast of whether or where a film grows. Each surface is one small, ideal patch, which is taken to stay as it is. A rate is that of the most reactive site that was found, however scarce, so a face with few such sites can seem as reactive as one with many. Steps, grain boundaries, dirt, later reactions, the precursor's decomposition in the gas and the growth of nuclei are left out, so a ratio of first steps' rates isn't a film's selectivity. This method's transition states missed our check against measurements: r²SCAN+rVV10 put 18 of 19, mostly of small molecules on silicon and metals, lower against the gas than experiments do, and was off by 0.38 eV on average (76% of their mean size, or 3.7 decades in a rate at 250 °C), and rev-vdW-DF2 by 0.30 eV (59%). A second check judged r²SCAN+rVV10's mean errors by pass marks that we fixed beforehand. Its measurements are mostly of small molecules, and its desorptions mostly of weakly bound ones, near 200 K. The 55 free-energy barriers to desorption from metals were 22% off, mostly too high, which passes, but is no better than guessing one value for all (rev-vdW-DF2 was 30% off, mostly too low, and misses). Without Au and Ag r²SCAN+rVV10's error is 32%, which would miss. The 31 on bare oxides and graphite were 18% off, which passes (rev-vdW-DF2 was 29% off, and misses). The 20 prefactors of desorption were 1.5 decades off, mostly too high, which only just passes, but is no better than guessing one value for all. The 16 free-energy barriers to a first reaction on metals were 26% off, mostly too low, which misses (rev-vdW-DF2 was 26% off, mostly too low, and misses). The 14 free-energy barriers to a layer's decomposition on metals were 51% off, mostly too high, which misses, and is no better than guessing one value for all (rev-vdW-DF2 was 50% off, and misses). The worst was four times too high, in a perfect layer that left its fragments no free site, and 3 more layers gave no value. The 10 chances that a precursor reacts at a collision were 4.2 decades off, too high in 8, which misses, and is no better than guessing one value for all (rev-vdW-DF2 was 4.0 decades off, too high in 8, and misses). About half of those references are our estimates from the dose that saturates a face, whereas the calculation is for its best site. The 12 chances that H₂ or CH₄ reacts at a collision with a metal were 1.6 decades off, too high in 12, which passes (rev-vdW-DF2 was 1.0 decades off, too high in 10, and passes). The 43 full layers' densities were 27% off, which misses. On metals the outcome was right for 42 of 43 molecules that react on heating, and 18 of 27 that leave whole, which misses. Another 5 of its slowest cases hadn't ended. No rate was checked for a precursor of Mo, Ru or Hf, on a native oxide, or for any precursor on a layer.", "definitions": "Energies are electronic ones, in eV, with no zero-point term. A binding energy, a top and a reaction energy count from the surface and the molecule apart, and are negative where they lie lower. A reaction's top is its highest saddle, or what stands in for one, and its products may lie higher still. Its barrier is that top above the whole molecule's bound state, as it's given. No barrier was searched between that state and the gas or a path's start, so the desorption barrier is taken as the binding's size. A reaction's values are those of the site where its path was followed, and its product may lie lower at another. A table of the fastest reaction's rates takes each method's own fastest at each temperature. Where an earlier saddle is given, though, it does lie between the gas and the bound state, and the top is the highest after it. But on a layer each reaction's way in from the gas was followed too, and gives the top where it's the harder step. A layer's loss counts from the intact layer, with any co-reactant apart. It's that of one of the better-held molecules, so a weaker one may go sooner, and the last ones later. A method that has no value for it is given r²SCAN+rVV10's in the fates. Those and the uptakes are a freshly dosed layer's, before any co-reactant. A star marks what is bound to the surface, and ·H a molecule or ligand that has taken up a hydrogen.", "rates": {"about": "Rates are by transition-state theory, from each named method's energies on r²SCAN+rVV10's structures, with a value for each temperature. The spread is the range of the methods' logarithms. rev-vdW-DF2 and optB88-vdW are close kin, so their agreement shows little. Gases are ideal, with their translation, rigid rotation, symmetry number and spin. Calculated vibrations are r²SCAN+rVV10's harmonic ones, of the whole molecule and of the surface's light atoms that it engages. A small imaginary one counts as real, and any under 50 cm⁻¹ is raised to that. Vibrations from the clean face are r²SCAN+rVV10's harmonic ones for the same sort of state without the inhibitor, so they leave out any entropy that crowding takes. Estimated vibrations come from a rule of ours, which turns a gas's rigid motions into soft vibrations and is fitted to calculated ones, so their prefactors are only typical ones. On 919 calculated states, most of them outside that fit, it misses the free energy's thermal part by 12% on average (about 13-fold in a rate at 280 °C), and by far more with bulky ligands, so it's shifted to match a like calculated state where there is one. Every site is taken to cover 0.2 nm², to match the calculated one, to ignore its neighbours and to trap each molecule that strikes it while it's empty. Desorption follows from that by detailed balance. Where an earlier saddle lies between the gas and the bound molecule, desorption has to cross that too. “At once” marks a constant over kT/h, about 10¹³ s⁻¹, where this theory fails and no spread is given. A reaction's rate is how fast an unreacted site is converted for good, if that were its only reaction. A product can fall back until its by-product leaves, or until a further step uses it up, which is assumed to take a second. Only the time that a site spends unreacted is counted, unless a reaction's note says otherwise, so a rate can exceed that step's. A reaction with no barrier, whose product lies below the bound molecule, is taken straight from the gas, with no wait as that molecule, so its rate is an upper limit. A layer's group that leaves as a molecule counts as lost only once it's in the gas. An H atom that splits off an arriving molecule on a metal is assumed not to return. The rate includes the wait for a molecule, so it can't exceed the collisions, and methods that all reach that limit may still differ on the barrier. Tunnelling, other conformers and a weakly bound molecule's free gliding are left out, so the spread isn't the whole error. These are single steps on an ideal face, and not rates of growth.", "celsius": [250, 400, 550], "pressures_Pa": {"precursor": 10, "inhibitor": 100, "co-reactant": 100}}, "surfaces": {"Mo(110)": {"is": "bare Mo(110)", "work_function_eV": {"r²SCAN+rVV10": 4.74}}, "AlN": {"is": "AlN(0001), with NH₂ on three in four of the top Al atoms and NH₃ on the rest", "note": "The slab is undoped, so the field of the crystal's spontaneous polarisation isn't screened by carriers. Its lowest empty level lies at its back, which narrows its gap and can take an adsorbate's electron.", "slab's_band_edges_from_the_vacuum_eV": {"r²SCAN+rVV10": {"highest_filled": -5.23, "lowest_empty": -2.35}, "HSE06-D3(BJ)": {"highest_filled": -5.87, "lowest_empty": -2.41}}}}, "precursor_on_the_clean_surfaces": {"Mo(110)": {"cell": "1.12 nm², 64 atoms before the gas, 3×3 k-points and 510 eV", "doubts": ["Some of these results are doubtful; see the notes after them."], "whole_molecule": {"held_by": "4 bonds between its Mo and the face's Mo and 8 bonds between its Cl and the face's Mo", "shortest_distances_Å": {"its Mo to the face's Mo": 2.58, "its Cl to the face's Mo": 2.41}, "its_most_stretched_bond": "Mo–Cl, by 16%", "bader_charge_of_the_bound_molecule_e": -1.8, "binding_energy_eV": {"r²SCAN+rVV10": -6.78, "rev-vdW-DF2": -6.31, "optB88-vdW": -6.23, "spread": "0.55 eV (8%)"}, "vibrations": "calculated", "desorption": {"log10_prefactor_per_second_at_400_C": 17.4, "log10_rate_constant_per_second": {"r²SCAN+rVV10": [-46.6, -32.3, -23.3], "rev-vdW-DF2": [-42.0, -28.8, -20.4], "optB88-vdW": [-41.3, -28.2, -19.9], "spread": [5.3, 4.1, 3.4]}}}, "fastest_reaction_by_r²SCAN+rVV10_at_400_C": {"equation": "MoCl₅ → MoCl₄* + Cl*", "doubts": ["Some of these results are doubtful; see the notes after them."], "sort": "scission of its Mo–Cl bond", "bader_charge_of_the_gas's_atoms_at_its_end_e": -2.19, "reaction_energy_eV": {"r²SCAN+rVV10": -7.56, "rev-vdW-DF2": -6.98, "optB88-vdW": -6.85, "spread": "0.71 eV (9%)"}, "vibrations": "calculated", "notes_on_the_results": {"doubts": ["No barrier was found on the path to its product, so its rate is an upper limit."]}}, "notes_on_the_results": {"doubts": ["The search for poses also met a reacted state (MoCl₅ → MoCl₃* + Cl* + Cl*) at about -7.7 eV in r²SCAN+rVV10, below the bound molecule and every product on the surface that is given. No path to it is given, so the molecule may be held more firmly than these values and rates suggest."]}}, "AlN": {"cell": "1.00 nm², 144 atoms before the gas, 1×1 k-points and 510 eV", "doubts": ["Some of these results are doubtful; see the notes after them."], "whole_molecule": {"held_by": "1 bond between its Mo and the face's N and 9 hydrogen bonds between its Cl and the face's H", "shortest_distances_Å": {"its Mo to the face's N": 1.83, "its Cl to the face's H": 1.93}, "its_most_stretched_bond": "Mo–Cl, by 9%", "bader_charge_of_the_bound_molecule_e": -0.87, "binding_energy_eV": {"r²SCAN+rVV10": -1.38, "rev-vdW-DF2": -1.12, "optB88-vdW": -1.27, "HSE06-D3(BJ)": -1.76, "spread": "0.64 eV (46%)"}, "vibrations": "calculated"}, "fastest_reaction_by_r²SCAN+rVV10_at_400_C": {"equation": "N–H* + MoCl₅ → N–MoCl₄* + HCl", "doubts": ["Some of these results are doubtful; see the notes after them."], "sort": "exchange of its Cl with the face's N–H", "lengths_at_its_top_Å": {"N–H, parting": 1.05, "Mo–Cl, parting": 2.37, "Mo–N, forming": 1.94}, "reaction_energy_with_the_by_product_in_the_gas_eV": {"r²SCAN+rVV10": -1.78, "rev-vdW-DF2": -1.54, "optB88-vdW": -1.69, "HSE06-D3(BJ)": -2.24, "spread": "0.70 eV (39%)"}, "desorption_barrier_of_the_by_product_eV": {"r²SCAN+rVV10": 0.43, "rev-vdW-DF2": 0.4, "optB88-vdW": 0.47, "HSE06-D3(BJ)": 0.43, "spread": "0.07 eV (16%)"}, "vibrations": "calculated", "log10_prefactor_per_second_at_400_C": 13.7, "notes_on_the_results": {"doubts": ["Its path starts from a form in which a proton has moved. The one way there that DFT traced has a saddle above the rest of its path, at about -0.19 eV in r²SCAN+rVV10. The bound molecule lies behind that too, so it counts in the rate from the gas, but not in the barrier from there. Another way might be lower."]}}, "other_reactions": [{"equation": "MoCl₅ → MoCl₄(NH)* + Cl*, with what it took from the face in brackets", "doubts": ["Some of these results are doubtful; see the notes after them."], "r²SCAN+rVV10": {"reaction_energy_eV": -2.83}, "notes_on_the_results": {"doubts": ["Its reaction energy is that of a lower form of the product, to which no way was calculated."]}}], "notes_on_the_results": {"doubts": ["2 of the face's protons moved to, or well towards, another atom under the bound molecule. The binding includes that, and no barrier to it was searched for."]}}}, "inhibitor_on_the_clean_surfaces": {"Mo(110)": {"cell": "1.12 nm², 64 atoms before the gas, 3×3 k-points and 510 eV", "whole_molecule": {"held_by": "2 bonds between its S and the face's Mo", "shortest_distances_Å": {"its S to the face's Mo": 2.42}, "bader_charge_of_the_bound_molecule_e": -0.24, "binding_energy_eV": {"r²SCAN+rVV10": -2.05, "rev-vdW-DF2": -1.85, "optB88-vdW": -1.84, "spread": "0.21 eV (10%)"}, "vibrations": "calculated", "desorption": {"log10_prefactor_per_second_at_400_C": 17.8, "log10_rate_constant_per_second": {"r²SCAN+rVV10": [-0.9, 3.3, 5.9], "rev-vdW-DF2": [1.0, 4.8, 7.1], "optB88-vdW": [1.1, 4.9, 7.2], "spread": [2.0, 1.6, 1.3]}}}, "fastest_reaction_by_r²SCAN+rVV10_at_400_C": {"equation": "BuSH → C₄H₉S* + H*", "sort": "a reaction in which its S–H bond parts", "lengths_at_its_top_Å": {"S–H, parting": 1.41}, "bader_charge_of_the_gas's_atoms_at_its_end_e": -1.1, "reaction_energy_eV": {"r²SCAN+rVV10": -3.77, "rev-vdW-DF2": -3.44, "optB88-vdW": -3.4, "spread": "0.37 eV (10%)"}, "vibrations": "calculated and estimated", "log10_prefactor_per_second_at_400_C": 12.4}, "other_reactions": [{"equation": "BuSH → SBu* + H*, by S–H scission", "r²SCAN+rVV10": {"reaction_energy_eV": -3.78}}, {"equation": "BuSH → C₄H₉S* + H*, by C–H scission", "r²SCAN+rVV10": {"reaction_energy_eV": -2.39}}]}, "AlN": {"cell": "1.00 nm², 144 atoms before the gas, 1×1 k-points and 510 eV", "whole_molecule": {"held_by": "1 hydrogen bond between its H and the face's N", "shortest_distances_Å": {"its H to the face's N": 2.36}, "bader_charge_of_the_bound_molecule_e": -0.02, "binding_energy_eV": {"r²SCAN+rVV10": -0.55, "rev-vdW-DF2": -0.48, "optB88-vdW": -0.66, "HSE06-D3(BJ)": -0.57, "ωB97M-V": -0.57, "spread": "0.18 eV (33%)"}, "vibrations": "calculated", "desorption": {"log10_rate_constant_per_second": {"r²SCAN+rVV10": [12.8, "at once", "at once"], "rev-vdW-DF2": ["at once", "at once", "at once"], "optB88-vdW": [11.8, 12.9, "at once"], "HSE06-D3(BJ)": [12.6, "at once", "at once"], "ωB97M-V": [12.5, "at once", "at once"]}}}, "fastest_reaction_by_r²SCAN+rVV10_at_400_C": {"equation": "NH₂* + BuSH → SBu* + NH₃", "doubts": ["Some of these results are doubtful; see the notes after them."], "sort": "condensation of its S–H with the face's N–H group", "lengths_at_its_top_Å": {"S–H, parting": 2.48, "H–N, forming": 1.02, "Al–S, forming": 5.35}, "reaction_energy_with_the_by_product_in_the_gas_eV": {"r²SCAN+rVV10": 0.23, "rev-vdW-DF2": 0.22, "optB88-vdW": 0.18, "HSE06-D3(BJ)": 0.03, "spread": "0.20 eV (87%)"}, "desorption_barrier_of_the_by_product_eV": {"r²SCAN+rVV10": 0.27, "rev-vdW-DF2": 0.26, "optB88-vdW": 0.32, "HSE06-D3(BJ)": 0.28, "spread": "0.06 eV (22%)"}, "vibrations": "calculated", "log10_prefactor_per_second_at_400_C": 12.9, "notes_on_the_results": {"doubts": ["Its saddle is very loose, or another motion's."]}}}}, "inhibitor_layers": {"Mo(110)": {"form": "a layer of C₄H₉S from BuSH, held by S–Mo bonds (BuSH → C₄H₉S* + ½ H₂)", "molecules_in_the_cell": 9, "molecules_per_nm2": 5.9, "height_Å": 7.8, "bonds_to_the_face": {"S–Mo": {"for_each_molecule": 3.0, "mean_Å": 2.52}}, "share_of_the_face_hidden_from_above": 1.0, "widest_opening_from_above_Å": 0.0, "widest_opening_with_one_missing_Å": 0.5, "energy_of_adding_the_first_eV": {"r²SCAN+rVV10": -3.02, "rev-vdW-DF2": -2.81, "optB88-vdW": -2.8, "spread": "0.22 eV (7%)"}, "loss_by_heat": {"equation": "C₄H₉S* → C₄H₉* + S*", "doubts": ["Some of these results are doubtful; see the notes after them."], "reaction_energy_eV": {"r²SCAN+rVV10": -0.21, "rev-vdW-DF2": -0.24, "optB88-vdW": -0.14, "spread": "0.10 eV (48%)"}, "vibrations": "calculated and estimated", "notes_on_the_results": {"doubts": ["By r²SCAN+rVV10 at 400 °C its product mostly falls back, so its rate of crossing is an upper limit on its decomposing by this path.", "In C₄H₉S* → C₄H₉* + S* nothing was followed to the gas. Its products were reached by no joined path, and may still lie far above their lowest places. So the molecule may decompose nearly as fast as it crosses that top.", "Its reaction energy is that of a lower form of the product, to which no way was calculated.", "The layer is crowded, in that its weakest molecule gains 0.7 eV less than a lone one in r²SCAN+rVV10. Any one molecule's loss can relieve that, so a fast loss may only thin the layer."]}}, "loss_by_H₂": {"equation": "C₄H₉S* + H₂ → BuSH + H*", "doubts": ["Some of these results are doubtful; see the notes after them."], "reaction_energy_with_the_by_product_in_the_gas_eV": {"r²SCAN+rVV10": 1.88, "rev-vdW-DF2": 1.78, "optB88-vdW": 2.0, "spread": "0.22 eV (12%)"}, "vibrations": "calculated", "log10_rate_per_molecule_per_second": {"r²SCAN+rVV10": [-10.2, -4.6, -2.1], "rev-vdW-DF2": [-7.8, -3.8, -1.6], "optB88-vdW": [-9.7, -5.4, -2.9], "spread": [2.4, 1.6, 1.3]}, "notes_on_the_results": {"doubts": ["Its saddle is that of one stage of the reaction, and wasn't joined to the reactants and the product, so a higher one may lie on the way.", "The saddle relaxes back to a split H₂, whose energy is known only in r²SCAN+rVV10. The other methods' rates shift that by their median difference in 35 like losses on this face.", "This is of H₂'s binding. No bound state of the whole molecule was found.", "The layer is crowded, in that its weakest molecule gains 0.7 eV less than a lone one in r²SCAN+rVV10. Any one molecule's loss can relieve that, so a fast loss may only thin the layer."]}}}, "AlN": {"no_layer": "No layer was built, since by r²SCAN+rVV10 the whole molecule leaves within a second even at 100 °C, and no reaction that was found would leave a lasting product within an hour at 1 kPa and up to 400 °C."}}, "precursor_on_a_full_layer": {"Mo(110)": {"note": "These take the layer as given, though r²SCAN+rVV10 doesn't show it to stay at 250 or 400 or 550 °C.", "cell": "1.54 nm², with 214 atoms in the slab and its layer, 2×2 k-points and a cutoff of 510 eV", "doubts": ["Some of these results are doubtful; see the notes after them."], "whole_molecule": {"held_by": "the charge that it has traded with the surface, with no bond or hydrogen bond, going by distances", "shortest_distances_Å": {"its Mo to an inhibitor's H": 2.75}, "height_of_its_Mo_above_the_undisturbed_layer's_highest_heavy_atom_Å": 2.9, "bader_charge_of_the_bound_molecule_e": -0.74, "binding_energy_eV": {"r²SCAN+rVV10": -1.75, "rev-vdW-DF2": -1.33, "optB88-vdW": -1.53, "spread": "0.42 eV (24%)"}, "vibrations": "estimated", "desorption": {"log10_prefactor_per_second_at_400_C": 16.8, "log10_rate_constant_per_second": {"r²SCAN+rVV10": [1.4, 4.8, 7.0], "rev-vdW-DF2": [5.4, 8.0, 9.6], "optB88-vdW": [3.5, 8.4]}}}, "notes_on_the_results": {"doubts": ["The whole precursor binds more strongly once it has entered between the inhibitors, which is listed as a reaction.", "The bound precursor is partly or wholly an ion, with no bond to the face or the layer. Such ions repel, so this binding holds only for about one to a cell, and doesn't show that they would fill the sites. No hybrid checked that transfer of charge, which semilocal functionals tend to overstate."]}}}, "precursor_on_a_layer_with_one_molecule_missing": {"Mo(110)": {"note": "These take the layer as given, though r²SCAN+rVV10 doesn't show it to stay at 250 or 400 or 550 °C.", "cell": "1.54 nm², with 200 atoms in the slab and its layer, 2×2 k-points and a cutoff of 510 eV", "doubts": ["Some of these results are doubtful; see the notes after them."], "not_searched": ["The products of scission of its Mo–Cl bond didn't keep their bonds as DFT relaxed them."], "whole_molecule": {"held_by": "the charge that it has traded with the surface, with no bond or hydrogen bond, going by distances", "shortest_distances_Å": {"its Cl to an inhibitor's H": 2.59}, "height_of_its_Mo_above_the_undisturbed_layer's_highest_heavy_atom_Å": 1.5, "bader_charge_of_the_bound_molecule_e": -0.89, "binding_energy_eV": {"r²SCAN+rVV10": -2.23, "rev-vdW-DF2": -1.7, "optB88-vdW": -1.92, "spread": "0.53 eV (24%)"}, "vibrations": "estimated", "desorption": {"log10_prefactor_per_second_at_400_C": 16.8, "log10_rate_constant_per_second": {"r²SCAN+rVV10": [-3.3, 1.2, 4.1], "rev-vdW-DF2": [1.8, 5.2, 7.3], "optB88-vdW": [-0.2, 6.0]}}}, "fastest_reaction_by_r²SCAN+rVV10_at_400_C": {"doubts": ["Some of these results are doubtful; see the notes after them."], "sort": "an attack at the S that anchors the inhibitor, with a ligand going to the face's Mo", "reaction_energy_eV": {"r²SCAN+rVV10": -4.33, "rev-vdW-DF2": -4.27, "optB88-vdW": -4.29, "spread": "0.06 eV (1%)"}, "vibrations": "estimated", "log10_prefactor_per_second_at_400_C": 12.2, "notes_on_the_results": {"doubts": ["A constrained structure stands in for its transition state, so its rate is rough.", "Its top is a structure with the whole precursor held where its way in between the inhibitors was hardest in the learned potential. That top, and so the barrier, are those of getting in between the inhibitors, and not of the change in bonds.", "The surface without what leaves was built afresh from the undisturbed layer, which gave a lower form than the search's own. No path to that form was searched.", "Other bonds changed too, or an inhibitor was pushed up, and the energies include that."]}}, "notes_on_the_results": {"doubts": ["The whole precursor binds more strongly once it has entered between the inhibitors, which is listed as a reaction.", "The bound precursor is partly or wholly an ion, with no bond to the face or the layer. Such ions repel, so this binding holds only for about one to a cell, and doesn't show that they would fill the sites. No hybrid checked that transfer of charge, which semilocal functionals tend to overstate."]}}}, "comparison": {"about": "These are calculated steps on ideal slabs, and no forecast of whether or where a film grows, even where the methods agree. A rule that we built on such steps called 22 of 50 published cases of selective deposition rightly (44%), where always saying “no selectivity” gets 25. What follows comes from the same states as the rates above. The precursor's uptake is how often an empty site gains it for at least a second. Where the bound molecule stays that long, every collision is assumed to count, less any that a calculated saddle before that state turns back. Otherwise it's the collisions times the chance of its likeliest reaction that leaves its central atom there. It has a range where a product can fall back or carry that atom off, or where the whole molecule, if it ignored its neighbours, would fill most sites but leaves within a second, as the further step that uses that state up takes a second or no time. Where r²SCAN+rVV10 has a by-product leave within that second, its calculated exit is the further step, and gives no range. By our own criterion the inhibitor stays where a lone molecule takes the layer's form within 100 s at 100 Pa, and then can't return to the gas within a second. A form that loses an H to a metal, or an acidic one to a bare metallic nitride's N or a metal's adsorbed O (whose hop to the metal is assumed), stays instead unless it's over 0.2 eV uphill in free energy, with that H adsorbed or gone as H₂ at 0.1 Pa, and always where we lack the H's energy. The layer is then taken to be complete, unless heat removes one of its molecules, or takes one over the top of a scission on a metal (other than a β hydrogen's), within a second, which may only thin it, and the precursor then has no rate. Nor has it where a form that wouldn't last crosses such a top, or loses one of two fragments other than H, sooner than it returns to the gas. Otherwise, where no form stays the surface is taken to be clean, though a few molecules may still break there, and where only another form does, whose layer wasn't calculated, the precursor has no rate. A layer is full by our own cut-off on what a further molecule gains, and a missing molecule's site is as it was before the inhibitor came. Further bonds, cross-links and reactions of a molecule's leftover ligands are left out, and only a few sorts of loss were searched. A form that has given off a by-product is assumed not to return, though on a hydroxylated oxide it might, by taking a neighbouring OH's proton.", "the_inhibitor's_fate": {"Mo(110)": {"r²SCAN+rVV10": ["thins or decomposes", "thins or decomposes", "thins or decomposes"], "rev-vdW-DF2": ["thins or decomposes", "thins or decomposes", "thins or decomposes"], "optB88-vdW": ["thins or decomposes", "thins or decomposes", "thins or decomposes"]}, "AlN": {"r²SCAN+rVV10": ["reacts too slowly to stay", "reacts too slowly to stay", "reacts too slowly to stay"], "rev-vdW-DF2": ["reacts too slowly to stay", "reacts too slowly to stay", "reacts too slowly to stay"], "optB88-vdW": ["reacts too slowly to stay", "reacts too slowly to stay", "reacts too slowly to stay"], "HSE06-D3(BJ)": ["reacts too slowly to stay", "reacts too slowly to stay", "reacts too slowly to stay"]}}, "log10_of_the_precursor's_uptake_on_Mo(110)_over_that_on_AlN": {"without the inhibitor": {"r²SCAN+rVV10": [3.8], "rev-vdW-DF2": [4.6, 4.7, 4.7], "optB88-vdW": [2.9, 3.4]}}, "at_400_C": {"without the inhibitor": "By r²SCAN+rVV10, on Mo(110) the precursor binds by 6.8 eV and stays, and is assumed to be taken up at every collision, which is an upper limit, as any barrier on its way in is left out. On AlN the precursor is taken up by reacting (N–H* + MoCl₅ → N–MoCl₄* + HCl), at about 10^1 s⁻¹. On AlN that reaction may have an easier way than the one that is given, so the rate may be too low. Its calculated uptake is at least tenfold faster on Mo(110) by all 3 methods. It's over 1 s⁻¹ on both by r²SCAN+rVV10 and optB88-vdW."}}, "run_times": {"about": "Measured hours of all the calculations that this pair draws on, most of which other records share. A card is a GPU.", "programs": ["dft", "dft", "PET-MAD-S 1.6.0", "simple-dftd3 1.7"], "r²SCAN+rVV10": {"core_hours": 1910.87}, "rev-vdW-DF2": {"core_hours": 304.15}, "optB88-vdW": {"core_hours": 259.65}, "HSE06-D3(BJ)": {"core_hours": 1.97, "card_hours": 0.1}, "ωB97M-V": {"core_hours": 0.2, "card_hours": 0.02}, "searches, and other runs": {"core_hours": 669.09, "card_hours": 0.22}}}